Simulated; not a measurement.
{"formula": "FeF2", "space_group": "P4_2/mnm", "property": "the elastic constants, and the bulk, shear and Young's moduli", "method": {"name": "small strains, starting from the crystal as relaxed in r²SCAN", "program": "VASP 6.6.1", "run_in": "r²SCAN", "as_run": ["VASP strained the relaxed crystal, in r²SCAN."], "in_general": "The cell is strained slightly along each independent direction, its atoms are relaxed, and the elastic constants are read from the stresses, in the ground state's own method and magnetic order. The moduli are Hill's means for a dense polycrystal at 0 K. They say how a perfect crystal gives at first, and nothing of when it yields or breaks. Our DFT code, VASP or ABINIT gives the forces and stresses, and our own scripts fit the constants to them. Outside our DFT code they also relax the atoms, and they correct VASP's stress for its cutoff."}, "notes": ["VASP strained the relaxed crystal, in r²SCAN."], "caution": "Some of these results are doubtful; see the notes after them.", "structure": {"cell": {"a": 4.661, "c": 3.339}, "sites": [["Fe", "2a", 0, 0, 0], ["F", "4f", 0.3012, 0.3012, 0]], "relaxed_in": "r²SCAN", "starting_structure": "a measured one from the Crystallography Open Database"}, "values": {"bulk_modulus_in_GPa": 108, "shear_modulus_in_GPa": 34, "Young's_modulus_in_GPa": 93}, "notes_on_the_results": {"notes": ["Elastic constants in GPa (atoms relaxed under strains of about 1%, x along a and y in the plane of a and b): C₁₁ = 122, C₁₂ = 97.2, C₁₃ = 90.8, C₃₃ = 178, C₄₄ = 36.3, C₆₆ = 80.1.", "A polycrystal, by Hill's mean: bulk modulus 108 GPa, shear modulus 34.1 GPa, Young's modulus 92.5 GPa, Poisson's ratio 0.36. The crystal is so anisotropic that the mean is only a rough guide, since Reuss's and Voigt's bounds put the shear modulus between 28.1 and 40.1 GPa."]}, "run_times": {"this_calculation": ["The learned potential PET-OMat, finite-difference Hessian to precondition DFT's relaxation, 5 runs (6 atoms): 8 to 10 s each on 4 vCPUs (AMD EPYC), summing to 46 s.", "VASP, r²SCAN relaxation in a fixed cell for the elastic constants, 5 runs (6 atoms, 250 k-points, spin-polarised): from 2.6 min (3 steps) to 7.1 min (4 steps) on 16 vCPUs, summing to 22 min.", "Together these used 5.9 vCPU-hours."]}}